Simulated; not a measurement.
{"formula": "MoB", "space_group": "Cmcm", "property": "electron–phonon coupling and superconductivity", "method": {"name": "Harmonic phonons and their coupling to the electrons by linear response in r²SCAN, without spin–orbit coupling, and then the isotropic Eliashberg equations, with an assumed μ* of 0.13, the conventional value (arXiv:cond-mat/9604124), which we take at the phonons' root mean square energy", "program": "dft", "known_error": "In our tests on 39 superconductors it gave 0.3 to 5.5 times the measured transition temperature, and typically 1.3 times, on 20 its λ was typically 1.5 times the value inferred from experiment, and a few metals that hardly superconduct, or don't, got transitions of up to 12 K."}, "notes": ["The mesh of phonons stands for a supercell 13 Å wide. The electrons' smearing of 0.4 eV, with which the phonons were calculated, can hide a weak charge-density wave. For the sums over the Fermi surface, the phonons and their coupling were interpolated onto a much denser mesh.", "Our own script gets the gap at 0 K, which is Δ and not 2Δ, from the isotropic transition by Mitrović's fit, the coherence length from that gap, and the penetration depth from λ and the plasma energy, as means over directions for a crystal without defects.", "The remaining notes are on the crystal's structure and ground state.", "A real form can lie above another if it is made at high pressure or temperature. DFT can also misrank two forms, as r²SCAN puts rutile above anatase, and hcp Co above bcc."], "structure": {"cell": {"a": 3.147, "b": 8.493, "c": 3.083}, "sites": [["Mo", "4c", 0, 0.1444, 0.25], ["B", "4c", 0, 0.4402, 0.25]], "relaxed_in": "r²SCAN", "starting_structure": "a calculated one from the Materials Project"}, "values": {"electron_phonon_coupling_lambda": 0.57, "lambda_by_the_element_that_moves": {"Mo": 0.46, "B": 0.12}, "three_lowest_branches_share_of_lambda_percent": 42, "most_strongly_coupled_share_of_the_zone_that_gives_half_of_lambda_percent": 43, "superconducting_temperature_K": 4.3, "superconducting_temperature_at_other_mu_star_K": {"0.10": 6.5, "0.16": 2.6}, "superconducting_temperature_anisotropic_K": 4.7, "superconducting_temperature_by_mcmillans_formula_K": 4.8, "superconducting_temperature_by_allen_and_dynes_formula_K": 4.9, "superconducting_gap_meV": 0.65, "gap_spread_percent": 56, "london_penetration_depth_nm": 36, "coherence_length_nm": 130, "sommerfeld_coefficient_with_phonon_enhancement_mJ_per_K2_per_mol_of_formula_units": 3.2, "states_of_both_spins_at_fermi_level_per_eV_per_atom": 0.43, "plasma_energy_eV": 6.9, "root_mean_square_fermi_speed_1e6_m_per_s": 0.66, "coupling_weighted_logarithmic_mean_phonon_energy_meV": 30, "coupling_weighted_root_mean_square_phonon_energy_meV": 39, "lambda_times_mean_square_phonon_energy_meV2": 860, "phonon_energy_below_which_half_of_lambda_lies_meV": 26, "highest_phonon_energy_meV": 91}, "measured": ["Measured on MoB (phase not stated): Sommerfeld coefficient 1.16 mJ/(K²·mol of atoms)."], "ground_state": {"method": "r²SCAN", "program": "dft", "energy_above_hull_meV_per_atom": 12, "magnetic_order": "none"}, "notes_on_the_results": {"notes": ["The anisotropic transition temperature is from equations that let the gap vary over the Fermi surface, and follow the density of states away from the Fermi level. At a quarter of that temperature, the middle 90% of the states at the Fermi level have gaps of 0.51 to 0.90 meV, a spread of 56% of their mean.", "With an eighth of the points on the mesh for the Fermi surface, λ comes out 1% higher, and the transition 0.2 K higher. The full mesh's density of states is within 3% of the converged one. The phonons' own mesh wasn't refined. At q = (0, 0, 0.5), q = (0, 1, 0.5) and q = (0.5, 0.5, 0) in the reciprocal axes of the cell that is given, where a distortion would double the primitive cell, the phonons are merely interpolated, so an instability there could be missed.", "The remaining notes are on the crystal's structure and ground state.", "The crystal lies 12 meV per atom above another structure of this formula, a measured one (COD 9008953) in space group I4_1/amd."]}, "run_times": {"this_property": ["r²SCAN single point (4 atoms, 200 k-points): 5 s on 4 vCPUs (AMD EPYC).", "r²SCAN relaxation (4 atoms, 864 k-points, 4 steps): 9 s on 4 vCPUs (AMD EPYC).", "r²SCAN relaxation (4 atoms, 5,400 k-points, 5 steps): 12 s on 16 vCPUs (AMD EPYC).", "r²SCAN DFPT electron–phonon coupling with its ground state, Boltzmann resistivity and Eliashberg equations (4 atoms, 972 k-points, 36-point q-mesh, 18,432-point fine k- and q-mesh): 24 min on 60 vCPUs (Intel Xeon).", "Together these used 24 vCPU-hours."]}}